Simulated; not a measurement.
{"property": "adsorption energy", "adsorbate": "SiH2", "adsorbate_name": "silylene", "adsorbate_formula": "H2Si", "surface": "TiN(111), with a full layer of NH in the places of the next N", "series": ["Adsorption of SiHx on TiN(111), with a full layer of NH in the places of the next N, changing the number of H"], "definition": "The energy of the slab with one adsorbate, less those of the relaxed clean slab and the free adsorbate, so that a negative one means binding. It has no zero-point, thermal or spin–orbit term.", "method": "Plane-wave PAW DFT, with a dipole correction and Gaussian smearing of 0.2 eV, extrapolated to none. r²SCAN+rVV10 relaxed the slabs at a cutoff of 570 eV with a shifted 2×2 mesh, and their energies are single points with a shifted 3×3 mesh. rev-vdW-DF2, vdW-DF2 and RPBE each relaxed the lowest structure and its references again, with no search of its own (so a looser form may be lower in it) and with the slab scaled to its own lattice, at 510 eV (570 for vdW-DF2). The free adsorbate is in a box, at Γ with 0.01 eV of smearing. The DFT code's cutoffs are the middle of a smooth edge, and its single points have its search for lower electronic states. The slab's runs have no spin.", "slab": "The slab was cut from the bulk crystal, with 7 atomic layers, of which 4 are Ti. The lowest 3 are held at the bulk's places. A held layer of O covers its back. Its cell has 48 Ti, 48 N, 12 H and 12 O, and one adsorbate on one side, which is 1.08 per nm².", "search": "The learned potential PET-MAD with D3 and another learned potential proposed poses from 208 starts and 24 further moves. DFT took a few steps in 5 trials, and went on to relax 1. The search was for the whole molecule, and didn't look for its reactions, whose products may lie much lower. Starts were put in contact, so a barrier may lie between the gas and a structure here.", "known_errors": "This sort of face wasn't checked against measurements. On others r²SCAN+rVV10 mostly bound small adsorbates too strongly, with mean errors of 23% for atoms, radicals and CO on bare metals, 31% for other molecules there and 41% on bare conducting compounds. Against the RPA on its own structures, on Cu, Ru, Mo and TiN, r²SCAN+rVV10 bound molecules more strongly by 0.42 eV on average (44%, in 38 cases), and atoms and radicals by 0.45 eV (12%, in 17). rev-vdW-DF2 did so by 21% and 13%. In 70 random cases, two searches that were at least as thorough as this one differed by over 0.05 eV in five (by up to 1.2 eV, or about 50%), and in a sixth only one of them found a minimum with the molecule whole. So a lower structure is missed in a few per cent or more. In 25 cases, 1.3 to 2 times the area moved the energy by 0.02 eV on average (1%), and 0.19 at most. On ten metallic faces two more held layers moved CO's and O's energies by 0.06 eV on average (2%), and by 0.13 at most.", "notes": ["The full, ordered layer is an idealised ending."], "adsorption_energy_eV": {"r²SCAN+rVV10": -3.15, "rev-vdW-DF2": -2.97, "vdW-DF2": -2.08, "RPBE": -2.32}, "agreement": "The 4 functionals agree on the sign. They span 1.07 eV, or 34% of r²SCAN+rVV10's value.", "in_r²SCAN+rVV10": {"geometry": {"about": "A bond here is a distance within 0.4 Å of the sum of two covalent radii, or 0.3 Å with H.", "binding": "Its Si is bonded to 2 N of the surface.", "bonds_to_the_surface": {"adsorbate Si (which had bonds to 2 H) to surface N (which had bonds to 1 H and 3 Ti)": {"ang": [1.74, 1.74], "bond_index_ICOBI": [0.84, 0.84]}}, "height_of_its_lowest_Si_over_the_outermost_N_ang": 1.32, "its_most_changed_bonds_free_and_adsorbed_ang": {"Si–H": [[1.523, 1.494], [1.523, 1.496]]}, "angles_free_and_adsorbed_deg": {"at its bonded Si": [[90.8], [102.9]]}, "largest_move_in_the_slab_but_for_H_ang": {"N": 0.33}, "shortest_distance_to_its_periodic_images_ang": 8.01}, "parts_of_the_energy_eV": {"straining_the_slab": 2.82, "straining_the_adsorbate": 0.1, "joining_the_two_in_those_shapes": -6.07}, "rVV10's_term_within_the_whole_eV": -0.22, "bader_charges_e": {"net_on_the_adsorbate's_atoms": 1.56, "at_its_closest_bonds_before_and_after": {"adsorbate Si (which had bonds to 2 H)": [1.39, 3.0], "surface N (which had bonds to 1 H and 3 Ti)": [-1.45, -1.82]}}, "dipole_of_the_free_adsorbate_debye": 0.19, "work_function_clean_and_covered_eV": [2.49, 2.66], "vibrations": {"about": "Harmonic and unscaled. The slab is fixed but for atoms bonded to the adsorbate (unless 6.5 or more times as heavy as their partner), so some modes are partly the slab's. The zero-point change is with all of it fixed. The adsorbed list has only modes with over 12% of their kinetic energy on the adsorbate, so it may lack the Si–N stretching against the surface, in which mostly the slab's lighter atom moves. Modes against the surface are rough, and those under 100 cm⁻¹ aren't listed.", "free_per_cm": [2041, 2038, 1010], "adsorbed_per_cm": [2143, 2110, 1068, 999, 858, 807, 722, 721, 638, 433, 374, 280, 261, 193], "change_of_zero_point_energy_on_adsorption_eV": 0.22}, "structure": {"about": "In Å, from the slab's nearest atom, with z along the outward normal.", "cell_ang": [[10.347, 0.0, 0.0], [-5.174, 8.961, 0.0], [0.0, 0.0, 27.0]], "adsorbate": ["Si -1.13 0.74 1.09", "H -0.55 1.75 2.02", "H -1.72 -0.28 2.03"], "nearest_atoms_of_the_slab": ["N 0.00 0.00 0.00", "N -2.34 1.35 0.00", "H 0.17 3.00 0.71", "H -2.53 -1.68 0.72", "H 0.62 -0.61 0.54", "H -3.18 1.58 0.54", "N 0.10 2.88 -0.29", "Ti -1.68 -0.21 -1.45", "N -2.51 -1.66 -0.30", "Ti 0.97 1.40 -1.36", "Ti -1.61 2.89 -1.36", "H -2.48 4.32 0.75", "H 2.64 1.36 0.75", "H 0.08 -3.17 0.75", "H -5.12 -0.16 0.74", "N -0.78 1.34 -2.56"]}}, "as_the_other_functionals_relaxed_it": {"rev-vdW-DF2": {"lattice_longer_by_percent": 0.1, "bond_from_its_Si_to_N_ang": 1.75}, "vdW-DF2": {"lattice_longer_by_percent": 2.5, "bond_from_its_Si_to_N_ang": 1.76}, "RPBE": {"lattice_longer_by_percent": 1.2, "bond_from_its_Si_to_N_ang": 1.75}}, "orbital_levels_from_the_vacuum_eV": {"about": "An empty level within 1.2 eV of the vacuum is left out.", "r²SCAN+rVV10": {"free_adsorbate": {"highest_filled": -6.02, "lowest_empty": -3.78}}}, "runs_below": "They are those on the slab with its adsorbate, and any that ran out of memory. The references' had like inputs, and are left out with their warnings. The first steps were stopped after six on purpose, which the DFT code can call a failure.", "run_times": ["relaxations with a learned potential, and not DFT (123 atoms): 26 s on one shared H100.", "search for poses with the learned potential PET-MAD-S 1.6.0 and D3 (123 atoms): 795 s on 16 vCPUs (AMD EPYC).", "r²SCAN+rVV10 first steps from several poses in the DFT code, 2 runs (123 atoms): 502 to 553 s each on 8 vCPUs (AMD EPYC, Intel Xeon).", "r²SCAN+rVV10 forces at displaced structures, for vibrations, in the DFT code (123 atoms): 1,344 s on 8 vCPUs (AMD EPYC).", "r²SCAN+rVV10 single point (123 atoms): 1,749 s on 8 vCPUs (Intel Xeon).", "rev-vdW-DF2 relaxation (123 atoms): 244 s on 8 vCPUs (Intel Xeon).", "rev-vdW-DF2 single point (123 atoms): 91 s on 8 vCPUs (AMD EPYC).", "vdW-DF2 relaxation (123 atoms): 198 s on 8 vCPUs (Intel Xeon).", "vdW-DF2 single point (123 atoms): 140 s on 8 vCPUs (Intel Xeon).", "RPBE relaxation (123 atoms): 71 s on 8 vCPUs (AMD EPYC).", "RPBE single point (123 atoms): 65 s on 8 vCPUs (AMD EPYC)."]}